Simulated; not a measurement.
{"material": "amorphous Ti₆₂Hf₂₄Lu₁₄ oxide", "nominal_atomic_percent": {"Hf": 8.19, "Lu": 4.78, "O": 65.87, "Ti": 21.16}, "how_its_cells_were_made": "The learned potential PET-MAD-S 1.6 cooled 6 melts of about 99 atoms (starting temperature 3000 to 4200 K) at 67 to 93 K/ps, with its pressure corrected to DFT's, to 45% of their starting temperature, and then to 300 K in a few ps. VASP, in r²SCAN+rVV10 without spin, then relaxed each glass's atoms and volume at 0 K. Springs kept the hot anions from pairing. So fast a quench leaves more disorder than a real glass has, and the composition may really crystallise or unmix.", "cell": "Number 6 of 6. One cell's values scatter about the glass's.", "atoms_in_the_cell": {"Hf": 8, "Lu": 4, "O": 64, "Ti": 21}, "structure": {"method": "A learned potential's quench, last relaxed in r²SCAN+rVV10 by our DFT code.", "cubic_cell_side_angstrom": 10.397, "positions_angstrom": {"Hf": [[0.18, 8.51, 8.66], [0.04, 8.88, 3.17], [5.06, 0.99, 1.01], [1.35, 4.86, 2.99], [0.95, 3.26, 8.14], [7.04, 8.05, 2.89], [8.8, 5.43, 3.23], [6.1, 3.83, 9.51]], "Lu": [[7.98, 3.55, 6.56], [0.99, 5.69, 6.18], [3.02, 3.35, 0.57], [0.81, 0.93, 0.05]], "O": [[8.71, 7.4, 4.02], [7.17, 6.01, 2.11], [0.86, 3.69, 10.37], [3.02, 2.13, 4.58], [2.85, 1.2, 1.28], [0.62, 7.76, 4.96], [1.72, 9.92, 8.88], [4.84, 2.3, 9.99], [6.51, 9.82, 3.56], [3.5, 8.0, 4.53], [6.67, 5.91, 9.69], [2.4, 2.06, 9.16], [3.31, 10.06, 6.35], [8.85, 7.64, 9.52], [5.08, 4.63, 3.39], [7.83, 1.78, 3.36], [9.82, 7.01, 7.26], [4.32, 9.45, 1.06], [4.07, 4.94, 8.56], [7.53, 5.75, 7.03], [5.22, 2.29, 2.39], [9.88, 2.16, 8.99], [0.06, 6.25, 2.03], [3.71, 0.03, 3.49], [4.26, 7.19, 9.96], [4.8, 5.44, 5.93], [5.85, 2.24, 4.96], [6.83, 9.09, 8.91], [0.27, 1.96, 4.26], [9.1, 9.89, 4.58], [2.38, 4.05, 6.69], [4.87, 4.66, 0.68], [7.35, 3.29, 0.61], [1.21, 1.45, 6.95], [5.05, 7.75, 7.3], [10.03, 4.17, 6.97], [7.44, 8.36, 6.41], [5.96, 3.44, 7.5], [2.24, 7.45, 7.18], [0.49, 0.38, 2.32], [4.73, 7.19, 2.44], [10.36, 5.08, 4.45], [8.75, 8.87, 1.9], [8.61, 1.49, 6.04], [7.65, 4.28, 4.43], [6.1, 7.06, 4.51], [9.62, 3.8, 2.26], [1.53, 5.31, 8.68], [1.45, 7.36, 9.84], [3.98, 1.97, 6.98], [9.71, 9.87, 9.87], [6.83, 0.19, 0.51], [9.38, 1.68, 0.95], [1.89, 3.03, 2.49], [2.59, 5.59, 4.33], [4.52, 10.05, 8.73], [6.53, 8.07, 0.82], [10.16, 9.5, 6.88], [6.03, 0.15, 6.03], [1.86, 8.47, 2.34], [1.32, 10.09, 4.63], [9.39, 5.28, 10.2], [8.06, 3.95, 8.74], [2.32, 5.36, 1.23]], "Ti": [[2.91, 6.54, 8.69], [4.24, 1.13, 5.36], [9.55, 2.0, 2.71], [7.42, 0.53, 4.74], [9.08, 3.3, 10.34], [2.87, 0.66, 8.01], [8.08, 9.29, 0.14], [2.25, 8.68, 5.6], [2.15, 1.25, 3.16], [0.79, 5.74, 0.24], [4.19, 3.98, 6.99], [6.28, 3.2, 3.52], [9.21, 8.18, 5.91], [6.22, 6.74, 6.29], [3.55, 8.76, 2.7], [5.68, 6.18, 0.97], [8.31, 5.98, 8.83], [5.87, 9.39, 7.42], [5.18, 8.74, 10.01], [10.39, 0.84, 5.73], [4.38, 6.06, 4.12]]}}, "density": {"method": "The volume that VASP's r²SCAN+rVV10 gave after the learned potential's quench.", "known_error": "It was 4% from the measured density (root mean square) in 45 oxide glasses and dense films.", "g_per_cm3": 6.14}, "thermal_conductivity": {"method": "Calculated by the harmonic theory of Allen and Feldman, in r²SCAN+rVV10 without spin, by our plane-wave PAW DFT code. That relaxed the cell's atoms again at its volume, to 0.003 eV/Å, and found its force constants by perturbation theory, at 500 eV and Γ. They were interpolated to 4×4×4 wavevectors, with the long-ranged forces of the Born charges. A mode's diffusivity sums its couplings to the others by the heat flux, and we gave that sum's delta function a Gaussian's standard deviation of 1.2 meV, which is four spacings of the lower half of the modes. The modes have Bose–Einstein statistics, and the structure is frozen at every temperature. Anharmonicity, the long free paths of sound waves, any electrons' heat and a film's interfaces are left out.", "known_error": "It usually reads low, and it failed its check on films. For about 55 bulk oxide glasses at room temperature, it gave a median 0.8 of the measured value, and 0.65 to 1.1 for eight in ten. About a quarter of those were measured as diffusivities, which we multiplied by our own heat capacities. For 19 oxide and nitride films the median was 0.8 too, but that range was 0.5 to 1.6, and it predicted the changes between one laboratory's films no better than assuming none. In–Zn and In–Ga–Zn oxides read 0.45 to 0.75, and no oxide of Hf or Zr could be checked. Other temperatures are nearly unchecked, and the cold values can be much lower still, as Si₃N₄'s was at 100 K.", "at_300_k_w_per_m_k": 0.937, "along_x_y_and_z_at_300_k_w_per_m_k": [0.996, 0.883, 0.933], "by_temperature_w_per_m_k": {"100 K": 0.412, "150 K": 0.604, "200 K": 0.751, "250 K": 0.859, "300 K": 0.937, "400 K": 1.04, "500 K": 1.09, "600 K": 1.13}}, "dielectric_response": {"method": "Perturbation theory in r²SCAN+rVV10 by our DFT code, on a shifted 2×2×2 mesh, with the ions' part from the harmonic modes at Γ. One soft mode can dominate that part in a cell.", "known_error": "These weren't themselves checked against measurements. In 356 oxide cells both constants were a median 2% above those of a method in VASP, whose static constant erred by about 25% against measured oxides. That one was 1.6 to 1.8 times too high for five of nine films with much La or Zr, and only 0.4 to 0.6 of the four highest measured constants, those of Nb₂O₅, SrTa₂O₆, LaLuO₃ and a bismuth borate.", "electronic_dielectric_constant": 5.19, "static_dielectric_constant": 27.5, "mean_born_charges_e": {"Hf": 5.2, "Lu": 4.03, "O": -2.58, "Ti": 5.12}}, "run_times": ["r²SCAN+rVV10 relaxation, perturbation theory with a field and Allen–Feldman sums in our DFT code (97 atoms): 594 s on 16 vCPUs (AMD EPYC)."]}